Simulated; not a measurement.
{"formula": "SrBi2Nb2O9", "space_group": "Cmc2_1", "property": "the optical frequencies, with the atoms that move in each", "method": {"name": "lattice dynamics at Γ, starting from the crystal as relaxed in r²SCAN", "program": "our DFT code", "run_in": "r²SCAN", "as_run": ["Our DFT code calculated the vibrations at Γ by perturbation theory in r²SCAN, for the relaxed crystal."], "in_general": "The harmonic frequencies at the zone centre of the primitive cell are calculated in the ground state's own method and magnetic order, for a metal or an insulator. They leave out the longitudinal shift, anharmonicity and the rest of the zone, so they can't show that a crystal is stable. Against 15 or more crystals' measurements, r²SCAN's and HSE06's highest frequency was typically 2 or 3% off, more if soft. Our DFT code gives the force constants, or VASP the forces on displaced atoms, from which our own scripts take them. The scripts impose the crystal's symmetry and the acoustic sum rule, and find the modes."}, "notes": ["Our DFT code calculated the vibrations at Γ by perturbation theory in r²SCAN, for the relaxed crystal."], "values": {"lowest_optical_vibration_at_Γ_in_cm⁻¹": 39, "highest_vibration_at_Γ_without_the_longitudinal_shift_in_cm⁻¹": 885}, "structure": {"cell": {"a": 24.981, "b": 5.573, "c": 5.591}, "sites": [["Sr", "4a", 0, 0.25, 0], ["Bi", "8b", 0.1998, 0.2188, 0.078], ["Nb", "8b", 0.0835, 0.2504, 0.4966], ["O", "4a", 0, 0.297, 0.4636], ["O", "8b", 0.0675, 0.0188, 0.7378], ["O", "8b", 0.0847, 0.4754, 0.1987], ["O", "8b", 0.1567, 0.1833, 0.4613], ["O", "8b", 0.2501, 0.479, 0.2829]], "relaxed_in": "r²SCAN", "starting_structure": "a calculated one from the Materials Project"}, "notes_on_the_results": {"notes": ["Optical vibrations at Γ in cm⁻¹, each with the element that has the largest share of its kinetic energy: 39 (55% Bi), 44 (50% Bi), 46 (86% Bi), 50 (59% Bi), 73 (80% Bi), 76 (70% Bi), 81 (98% Bi), 81 (86% Bi), 94 (66% O), 99 (64% O), 101 (61% Bi), 108 (44% Nb), 121 (59% Bi), 124 (52% Nb), 130 (49% O), 137 (85% Sr), 139 (52% Sr), 141 (76% Bi), 144 (62% O), 150 (58% Nb), 152 (63% Sr), 152 (87% Bi), 158 (77% O), 162 (61% Sr), 167 (45% Sr), 179 (56% Sr), 180 (47% Nb), 202 (72% O), 207 (74% O), 209 (63% O), 224 (63% O), 224 (75% O), 228 (86% O), 231 (69% O), 238 (87% O), 243 (88% O), 248 (89% O), 251 (81% O), 264 (87% O), 267 (96% O), 272 (88% O), 272 (51% O), 276 (82% O), 304 (97% O), 306 (95% O), 309 (68% Nb), 309 (93% O), 325 (54% O), 325 (98% O), 327 (70% Nb), 329 (71% O), 351 (91% O), 359 (98% O), 362 (53% Nb), 365 (99% O), 410 (98% O), 419 (92% O), 420 (100% O), 426 (89% O), 433 (92% O), 439 (98% O), 442 (98% O), 445 (88% O), 449 (90% O), 456 (97% O), 487 (99% O), 513 (96% O), 544 (97% O), 553 (97% O), 566 (99% O), 569 (98% O), 589 (97% O), 619 (92% O), 626 (86% O), 631 (89% O), 635 (87% O), 643 (85% O), 736 (97% O), 783 (87% O), 885 (99% O), 885 (99% O). In a polar crystal these are the transverse frequencies.", "Each element's frequency in cm⁻¹, if one of its atoms moved in every primitive cell, all in step, with the other atoms held, as a root mean square over sites and directions: Sr 154, Bi 120, Nb 290 and O 431. The root mean square of all the frequencies at Γ, with the three acoustic ones as zero, is 368 cm⁻¹."]}, "run_times": {"this_calculation": ["Our DFT code, r²SCAN DFPT Γ-point phonons with their ground state (28 atoms, 48 k-points): 2.5 min on 16 vCPUs (Intel Xeon)."]}}